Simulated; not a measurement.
{"formula": "Mg6In5Bi", "space_group": "Cmmm", "property": "electric field gradients and quadrupole couplings", "method": {"name": "r²SCAN", "program": "dft", "known_error": "In our tests on 74 crystals, 83 quadrupole couplings of various elements lay typically 10% from the measured ones, and within 25% four times in five, though small ones can be far off."}, "notes": ["The gradients are for atoms at rest. Vzz is the tensor's principal value of largest size. A coupling is the size of eQVzz/h, for the isotope's tabulated quadrupole moment Q (Stone, IAEA, INDC(NDS)-0833, 2021, and for Bi arXiv:2503.19488). A site's number counts its element's sites in the structure's order. The gradients are calculated with harder PAW data than usual, which can change the gradients at elements other than Bi by about a tenth.", "Spin–orbit coupling is left out, which can move the gradients at and beside In and Bi. In our tests it moved some heavy elements' by next to nothing, and Bi's in Bi₂Se₃ by over half."], "values": {"sites": {"Mg1": {"Vzz_1e21_V_per_m2": 0.2, "asymmetry": 0.65, "isotope": "25Mg", "quadrupole_coupling_size_MHz": 0.946, "highest_NQR_line_MHz": 0.265}, "Mg2": {"Vzz_1e21_V_per_m2": 0.28, "asymmetry": 0.25, "isotope": "25Mg", "quadrupole_coupling_size_MHz": 1.34, "highest_NQR_line_MHz": 0.398}, "In1": {"Vzz_1e21_V_per_m2": -7.22, "asymmetry": 0.11, "isotope": "115In", "quadrupole_coupling_size_MHz": 135, "highest_NQR_line_MHz": 22.4}, "In2": {"Vzz_1e21_V_per_m2": -4.54, "asymmetry": 0.01, "isotope": "115In", "quadrupole_coupling_size_MHz": 84.8, "highest_NQR_line_MHz": 14.1}, "In3": {"Vzz_1e21_V_per_m2": -4.96, "asymmetry": 0.11, "isotope": "115In", "quadrupole_coupling_size_MHz": 92.6, "highest_NQR_line_MHz": 15.4}, "Bi": {"Vzz_1e21_V_per_m2": -25.6, "asymmetry": 0.14, "Vzz_axis": "along c", "isotope": "209Bi", "quadrupole_coupling_size_MHz": 261, "highest_NQR_line_MHz": 43.4}}}, "structure": {"cell": {"a": 4.64, "b": 13.969, "c": 8.685}, "sites": [["Mg", "4k", 0, 0, 0.2436], ["Mg", "8n", 0, 0.3319, 0.2427], ["In", "2b", 0.5, 0, 0], ["In", "4i", 0, 0.1656, 0], ["In", "4j", 0, 0.1733, 0.5], ["Bi", "2c", 0.5, 0, 0.5]], "relaxed_in": "r²SCAN", "starting_structure": "a calculated one from the Alexandria database"}, "ground_state": {"method": "r²SCAN", "program": "dft", "energy_above_hull_meV_per_atom": 53, "magnetic_order": "none"}, "notes_on_the_results": {"notes": ["By Löwdin's projections, Bi's p orbital along the axis of Vzz holds 1.49 electrons, and the two across it 1.20 each on average. These counts move charge from anions to cations, so they compare only between sites with like neighbours, and to about 0.03 electron. In our tests such counts followed large changes of a gradient, but not always those of about 10%.", "At Mg1, Mg2, In1, In2 and In3, a coarser mesh of k-points may change the gradient by up to a quarter, or by 0.04 × 10²¹ V/m² where it is small.", "The remaining notes are on the crystal's structure and ground state.", "The crystal's relaxation began in space group C2/m with 12 atoms in the primitive cell, and ended within 0.03 Å of the higher symmetry of space group Cmmm."]}, "run_times": {"this_property": ["r²SCAN single point with electric field gradients, 2 runs (12 atoms, 800 eV cutoff): 27 s (324 k-points) and 57 s (750 k-points) on 16 vCPUs (Intel Xeon).", "r²SCAN single point (12 atoms, 324 k-points): 7 s on 16 vCPUs (AMD EPYC).", "Together these used 24 vCPU-minutes."]}}